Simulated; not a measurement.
{"formula": "K5HF4", "space_group": "C2/m", "property": "effective masses", "method": {"name": "r²SCAN without spin–orbit coupling or phonons, as the bare bands' conductivity masses, averaged over each edge's carriers at 300 K", "program": "The DFT code and BoltzTraP2 26.3.1", "known_error": "We have no test on bands as narrow as its holes', whose masses depend strongly on the functional, and whose real carriers often hop as small polarons, while in our tests the electrons' masses of 12 semiconductors were 8% off HSE06's."}, "notes": ["A carrier's mass is the harmonic mean over directions.", "The distance to the next band is the least at one k-point, among the states within 0.1 eV of the edge.", "Values are capped at 50 mₑ. A heavier mass is only rough, and the interpolation's noise can make it far too light.", "Coordinates of k are in the reciprocal axes of the conventional cell.", "The remaining notes are on the crystal's structure and ground state.", "The gap in r²SCAN is typically 20 to 30% too narrow, by our tests."], "structure": {"cell": {"a": 12.589, "b": 3.798, "c": 9.299, "beta": 119.52}, "sites": [["K", "2a", 0, 0, 0], ["K", "4i", 0.2017, 0, 0.8053], ["K", "4i", 0.3959, 0, 0.6046], ["H", "2c", 0, 0, 0.5], ["F", "4i", 0.201, 0, 0.2973], ["F", "4i", 0.4013, 0, 0.0992]], "relaxed_in": "r²SCAN", "starting_structure": "a calculated one from the Alexandria database"}, "values": {"electron_mass_mₑ": 0.89, "electron_masses_by_direction_mₑ": {"along b": 0.68, "at 9° from a": 0.74, "at 9° from the normal to the ab plane": 1.8}, "electron_density_of_states_mass_mₑ": 0.92, "effective_density_of_conduction_states_at_300_K_per_cm3": 2.2e+19, "conduction_bottom_at": "zone-boundary point k = (0, 0, 0.5)", "distance_to_the_next_conduction_band_eV": 0.93, "hole_mass_mₑ": 6.8, "hole_masses_by_direction_mₑ": {"along b": 2.3, "at 18° from [101]": "over 50", "at 2° from [10−1]": "over 50"}, "hole_density_of_states_mass_mₑ": 14, "effective_density_of_valence_states_at_300_K_per_cm3": 1.3e+21, "valence_top_at": "zone-boundary point k = (0.5, 0.5, −0.5)", "distance_to_the_next_valence_band_eV": 2.81}, "ground_state": {"method": "r²SCAN", "program": "dft", "energy_above_hull_meV_per_atom": 3, "magnetic_order": "none"}, "notes_on_the_results": {"notes": ["Holes, whose edge lies at the zone-boundary point k = (0.5, 0.5, −0.5): 2.27 mₑ along b, 390 at 18° from [101] and 750 at 2° from [10−1], with a harmonic mean of 6.76. Their density-of-states mass, with all bands and valleys, is 13.8 mₑ. At the edge's own wavevector, the next band lies 2.94 eV lower. Among the states within 0.1 eV of the edge, that vertical distance falls to about 2.81 eV."]}, "run_times": {"this_property": ["r²SCAN single point with band energies, 2 runs (10 atoms, 48 k-points): 7 s (bands at 1 k-point) and 16 s (bands at 85 k-points) on 4 vCPUs (Intel Xeon).", "r²SCAN single point with band energies, 4 runs (10 atoms, 48 k-points): from 6 s (bands at 294 k-points) to 12 s (bands at 173 k-points) on 16 vCPUs (Intel Xeon), summing to 35 s.", "BoltzTraP2, band interpolation and Boltzmann transport (10 atoms, 2 bands, 512 irreducible k-points): 7 s on 4 vCPUs (Intel Xeon).", "Together these used 11 vCPU-minutes."]}}